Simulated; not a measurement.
{"formula": "Y6FeBr10", "space_group": "P-1", "property": "electric field gradients and quadrupole couplings", "method": {"name": "r²SCAN+rVV10", "program": "dft", "known_error": "In our tests on 74 crystals, none a known magnet or with a U, 83 quadrupole couplings lay typically 10% from the measured ones, but small ones can be far off, and in four salts with nearly degenerate d orbitals Fe's Mössbauer splittings were mostly 1.6 to 3 times too large."}, "notes": ["The gradients are for atoms at rest. Vzz is the tensor's principal value of largest size. A coupling is the size of eQVzz/h, for the isotope's tabulated quadrupole moment Q (Stone, IAEA, INDC(NDS)-0833, 2021). A site's number counts its element's sites in the structure's order.", "The gradients are those of the magnetic state, whose order, uneven filling of the orbitals or slight distortion can give a site a gradient or an asymmetry that the structure's symmetry forbids. Where it makes a site's atoms differ, the largest is given. An NQR line leaves out the hyperfine field of that order, which would split it.", "The remaining notes are on the crystal's structure and ground state.", "Without a U, the gap in r²SCAN+rVV10 of a compound with moments on an open d shell can be several times too narrow.", "r²SCAN+rVV10 can choose the wrong magnetic order, or give one to a crystal that really has none."], "caution": "Some of these results are doubtful; see the notes after them.", "structure": {"cell": {"a": 7.226, "b": 8.925, "c": 8.934, "alpha": 108.23, "beta": 97.24, "gamma": 105.99}, "sites": [["Y", "2i", 0.0275, 0.7073, 0.9104], ["Y", "2i", 0.1185, 0.0424, 0.7564], ["Y", "2i", 0.3726, 0.1414, 0.1841], ["Fe", "1a", 0, 0, 0], ["Br", "2i", 0.0895, 0.3719, 0.819], ["Br", "2i", 0.1988, 0.7307, 0.6392], ["Br", "2i", 0.2651, 0.0883, 0.4657], ["Br", "2i", 0.3637, 0.4666, 0.2786], ["Br", "2i", 0.4516, 0.8158, 0.0897]], "relaxed_in": "r²SCAN+rVV10", "starting_structure": "a guess, made by putting other elements into another crystal's structure, and relaxing or resizing it with learned potentials"}, "values": {"sites": {"Y1": {"Vzz_1e21_V_per_m2": -3.52, "asymmetry": 0.44}, "Y2": {"Vzz_1e21_V_per_m2": -3.92, "asymmetry": 0.74}, "Y3": {"Vzz_1e21_V_per_m2": -8.34, "asymmetry": 0.47}, "Fe": {"Vzz_1e21_V_per_m2": -10.4, "asymmetry": 0.12}, "Br1": {"Vzz_1e21_V_per_m2": -11.6, "asymmetry": 0.9, "Vzz_axis": "at 88° to its shortest bond (to Y)", "isotope": "79Br", "quadrupole_coupling_size_MHz": 86.7, "highest_NQR_line_MHz": 48.8}, "Br2": {"Vzz_1e21_V_per_m2": 3.2, "asymmetry": 0.33, "Vzz_axis": "along a", "isotope": "79Br", "quadrupole_coupling_size_MHz": 23.9, "highest_NQR_line_MHz": 12.2}, "Br3": {"Vzz_1e21_V_per_m2": -11.9, "asymmetry": 0.77, "Vzz_axis": "at 87° to its shortest bond (to Y)", "isotope": "79Br", "quadrupole_coupling_size_MHz": 88.6, "highest_NQR_line_MHz": 48.5}, "Br4": {"Vzz_1e21_V_per_m2": -6.69, "asymmetry": 0.24, "Vzz_axis": "at 90° to its shortest bond (to Y)", "isotope": "79Br", "quadrupole_coupling_size_MHz": 49.9, "highest_NQR_line_MHz": 25.2}, "Br5": {"Vzz_1e21_V_per_m2": 5.69, "asymmetry": 0.29, "Vzz_axis": "towards a neighbouring Y", "isotope": "79Br", "quadrupole_coupling_size_MHz": 42.5, "highest_NQR_line_MHz": 21.5}}}, "ground_state": {"method": "r²SCAN+rVV10", "program": "dft", "energy_above_hull_meV_per_atom": 0, "magnetic_order": "ferrimagnetic", "kind_of_order_is_decided_in_this_method": false}, "notes_on_the_results": {"notes": ["By Löwdin's projections, Br1's p orbital along the axis of Vzz holds 1.88 electrons, and the two across it 1.77 each on average; Br3's p orbital along the axis of Vzz holds 1.88 electrons, and the two across it 1.77 each on average; Br4's p orbital along the axis of Vzz holds 1.86 electrons, and the two across it 1.78 each on average. These counts move charge from anions to cations, so they compare only between sites with like neighbours, and to about 0.03 electron. In our tests an imbalance of under 0.2 electron followed the gradient poorly.", "Where the asymmetry is near 1, Vzz's sign and axis say little."]}, "run_times": {"this_property": ["r²SCAN+rVV10 single point with electric field gradients (17 atoms, 96 k-points, spin-polarised): 54 s on 16 vCPUs (AMD EPYC).", "r²SCAN+rVV10 single point (17 atoms, 96 k-points, spin-polarised): 92 s on 16 vCPUs (AMD EPYC).", "Together these used 39 vCPU-minutes."]}}